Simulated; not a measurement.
{"formula": "HfZrO4", "space_group": "P2_1", "property": "spin–orbit splittings at the band edges", "method": {"name": "r²SCAN with spin–orbit coupling", "program": "dft", "known_error": "In our tests on 11 semiconductors with no atom heavier than tellurium, r²SCAN's split-off energies were typically 5% under the measured ones (in Carrier and Wei, arXiv:cond-mat/0403409), while its gaps are usually too narrow, and its spin splittings have had only one test against measurement (Sakano et al., arXiv:1205.3005)."}, "notes": ["The bands, and so the gap, were made self-consistent with spin–orbit coupling, with no atom moved.", "Coordinates of k are in the reciprocal axes of the conventional cell.", "The remaining notes are on the crystal's structure and ground state.", "The gap in r²SCAN is typically 20 to 30% too narrow, by our tests."], "structure": {"cell": {"a": 5.051, "b": 5.078, "c": 5.267, "beta": 90.03}, "sites": [["Hf", "2a", 0.2324, 0, 0.032], ["Zr", "2a", 0.2341, 0.5011, 0.4687], ["O", "2a", 0.0367, 0.2498, 0.7327], ["O", "2a", 0.0386, 0.7501, 0.7709], ["O", "2a", 0.428, 0.1387, 0.3662], ["O", "2a", 0.4338, 0.6433, 0.133]], "relaxed_in": "r²SCAN", "starting_structure": "an ordered model of a disordered alloy, made by putting other elements into a structure from the Materials Project or the Crystallography Open Database and relaxing it with the learned potential PET-OMat"}, "values": {"r²SCAN_gap_without_the_coupling_eV": 4.59, "r²SCAN_gap_with_the_coupling_eV": 4.55, "valence_top_at": "Γ", "conduction_bottom_at": "near k = (0.42, 0.36, 0.26)", "valence_spin_splitting_meV": 0, "valence_spin_splitting_coefficient_α_eV_Å": "under 0.05", "conduction_spin_splitting_meV": 56}, "ground_state": {"method": "r²SCAN", "program": "dft", "energy_above_hull_meV_per_atom": 19, "magnetic_order": "none"}, "notes_on_the_results": {"notes": ["Without the coupling, the valence edge at Γ has three levels within 224 meV. With it, the second pair of levels there lies 83 meV lower than the first, and the third 227 meV lower. The closest fit to one threefold level has a split-off energy of 28 meV. That doesn't count as a value, since unrelated levels can fit so small an energy by chance.", "Without the coupling, the conduction edge isn't a threefold level that lies clear of the other bands, so it gets no split-off energy.", "Spins at the valence edge: the band's two branches lie within 1 meV of each other. Near Γ they have no splitting that is linear in k, or one with a coefficient under 0.05 eV Å.", "Spins at the conduction edge: the band's two branches lie 56 meV apart. The edge is a valley away from the k-points at which time reversal makes them meet, so it has no linear coefficient. Of such points the band comes nearest to the edge at the zone-boundary point k = (0.5, 0, 0), 56 meV higher, near which its branches part by 2αk, with α of 0.05 eV Å along [0 0 1] and next to nothing across it."]}, "run_times": {"this_property": ["r²SCAN+SOC single point with band energies (12 atoms, 90 k-points, with a search for the band edges over many further k-points): 30 s on 16 vCPUs (AMD EPYC)."]}}